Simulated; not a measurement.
{"formula": "K2La2Ti3O10", "space_group": "I4/mmm", "property": "Seebeck coefficient against doping and temperature", "of": {"carriers": "holes"}, "method": {"name": "Boltzmann equation at a constant relaxation time, on r²SCAN's bands with spin–orbit coupling", "program": "The DFT code and BoltzTraP2 26.3.1", "known_error": "In our only tests with gaps over 1 eV in r²SCAN, on three oxides and TiCoSb, whose gaps reach 2.2 eV, it fell short of all 14 measured coefficients, typically by a third. Our checks add no k-points between the lines that a note describes, so a value can occasionally be off by several times what they show, above all where many bands cross near an edge, as in a supercell."}, "notes": ["Each mass is that of one parabolic band with as many holes and the same conductivity or Seebeck coefficient.", "While one sign of carrier conducts, the coefficient depends on how the relaxation time changes with energy, and not on its length. The second set of values has scattering in proportion to the density of states, which in doped crystals missed measurements by more, nearly always falling short, and sometimes had the wrong sign.", "Doping only moves the Fermi level in the static crystal's bands, which is crude at 10²¹ per cm³. Phonon drag and polarons are left out, and whether the crystal can be so doped or so heated isn't calculated.", "The remaining notes are on the crystal's structure and ground state.", "The gap in r²SCAN is typically 20 to 30% too narrow, by our tests."], "caution": "Some of these results are doubtful; see the notes after them.", "values": {"net_doping_per_cm3": [1e+18, 1e+19, 1e+20, 1e+21], "seebeck_coefficient_microvolt_per_K": {"300 K": [764, 565, 367, 174], "600 K": [818, 619, 421, 221], "900 K": [845, 646, 448, 248]}, "seebeck_coefficient_with_scattering_by_density_of_states_microvolt_per_K": {"300 K": [732, 534, 339, 162], "600 K": [814, 616, 418, 223], "900 K": [843, 645, 446, 247]}, "seebeck_coefficient_by_axis_microvolt_per_K": {"a": {"300 K": [763, 565, 367, 174], "600 K": [818, 619, 421, 222], "900 K": [846, 647, 448, 249]}, "c": {"300 K": [799, 601, 406, 214], "600 K": [800, 602, 402, 192], "900 K": [800, 602, 402, 195]}}, "conductivity_over_relaxation_time_1e18_per_ohm_m_s": {"300 K": [0.0083, 0.083, 0.83, 8.2], "600 K": [0.0077, 0.077, 0.77, 7.6], "900 K": [0.007, 0.07, 0.7, 6.9]}, "conductivity_over_relaxation_time_by_axis_1e18_per_ohm_m_s": {"a": {"300 K": [0.012, 0.12, 1.2, 12], "600 K": [0.011, 0.11, 1.1, 11], "900 K": [0.01, 0.1, 1.0, 10]}, "c": {"300 K": [0.00037, 0.0037, 0.037, 0.43], "600 K": [0.00038, 0.0038, 0.038, 0.38], "900 K": [0.0003, 0.003, 0.03, 0.28]}}, "fermi_level_below_the_valence_band_top_eV": {"300 K": [-0.16, -0.1, -0.04, 0.03], "600 K": [-0.38, -0.26, -0.14, -0.01], "900 K": [-0.61, -0.43, -0.25, -0.06]}, "conductivity_mass_in_electron_masses": {"300 K": [3.4, 3.4, 3.4, 3.4], "600 K": [3.7, 3.7, 3.7, 3.7], "900 K": [4.0, 4.0, 4.0, 4.1]}, "seebeck_mass_in_electron_masses": {"300 K": [8.1, 8.1, 8.1, 7.6], "600 K": [6.1, 6.1, 6.1, 5.8], "900 K": [5.1, 5.1, 5.0, 4.8]}, "highest_power_factor_over_relaxation_time_1e10_W_per_m_K2_s": {"300 K": 25, "600 K": 37, "900 K": 42}, "doping_at_that_power_factor_per_cm3": {"300 K": 1e+21, "600 K": 1e+21, "900 K": 1e+21}, "seebeck_coefficient_at_that_power_factor_microvolt_per_K": {"300 K": 174, "600 K": 221, "900 K": 248}, "gap_of_these_bands_eV": 2.51}, "structure": {"cell": {"a": 3.881, "c": 29.713}, "sites": [["K", "4e", 0, 0, 0.2922], ["La", "4e", 0, 0, 0.4282], ["Ti", "2a", 0, 0, 0], ["Ti", "4e", 0, 0, 0.1408], ["O", "4c", 0, 0.5, 0], ["O", "4e", 0, 0, 0.0645], ["O", "4e", 0, 0, 0.1995], ["O", "8g", 0, 0.5, 0.1275]], "relaxed_in": "r²SCAN", "starting_structure": "a calculated one from the Materials Project"}, "ground_state": {"method": "r²SCAN", "program": "dft", "energy_above_hull_meV_per_atom": 0, "magnetic_order": "none"}, "notes_on_the_results": {"notes": ["The bands have a gap of 2.51 eV, against a gap of 2.51 eV without spin–orbit coupling. r²SCAN puts empty f bands too low and filled ones too high, so these results would be unreliable if the narrow f bands of La lay near a band edge, which this calculation doesn't tell.", "The sums count the calculated bands' states within 1.2 eV of the band edges, with BoltzTraP2's limit on the Fermi function's argument (fd._FD_XMAX) set to 60. For the second set, our script finds the mean squared velocity at each energy in bins of 0.005 meV, on up to eight randomly shifted k-meshes.", "BoltzTraP2 interpolated the bands from 496 k-points that symmetry leaves distinct, and misses further points near the edges by about 1 meV. The crystal's lattice planes lie up to 14.9 Å apart, so each k-point near a band edge was put on a line of 16 across the zone, at right angles to those planes. As a check, the sums were repeated with lines of half as many, and with a Fourier series that is smoother from one line to the next, each time with other random shifts. That changes the given tables of Seebeck coefficients and conductivities by 1% or less, with a coefficient's size taken as at least 86 μV/K and at most 500.", "The values without an axis are for grains of all orientations side by side. It can conduct under 5% as well along c as it does at best, so the coefficient there is of little use.", "The highest power factor is sought among the dopings of 10¹⁷ to 10²¹ per cm³ that give the coefficient the carriers' own sign, and leave the Fermi level within 0.5 eV of the gap. At 300, 600 and 900 K it is still rising at one of those limits."]}, "run_times": {"this_property": ["r²SCAN+SOC single point with band energies, 3 runs (17 atoms, 49 k-points): from 15 s (bands at 30 k-points) to 29 s (bands at 105 k-points) on 16 vCPUs (AMD EPYC), summing to 62 s.", "r²SCAN+SOC single point with band energies, 2 runs (17 atoms, 49 k-points): 53 s (bands at 178 k-points) and 2.3 min (bands at 179 k-points) on 16 vCPUs (Intel Xeon).", "BoltzTraP2, band interpolation and Boltzmann transport, 3 runs (17 atoms, 17 bands): from 22 s (272 irreducible k-points) to 36 s (496 irreducible k-points) on 4 vCPUs (AMD EPYC), summing to 93 s.", "Together these used 73 vCPU-minutes."]}}